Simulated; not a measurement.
{"formula": "VAs", "space_group": "Cmcm", "property": "vacancy", "of": {"defect": "As vacancy", "charge": 0}, "method": {"name": "r²SCAN supercell, relaxed in a fixed cell", "program": "dft", "known_error": "In 25 pure metals the vacancy's energy was 0.3 eV from the measured one on average and up to 1.1 eV off; no alloy or metallic compound was checked, and of magnetic compounds only two oxides, whose O vacancies were 0.3 and 0.9 eV too high."}, "notes": ["It is in an antiferromagnetic supercell of 48 atoms that repeats every 9.4 Å.", "In the compound the chemical potential of As is at most its element's, and wherever it is lower, the vacancy costs less by as much.", "The remaining notes are on the crystal's structure and ground state.", "A non-collinear magnetic order, of which none was calculated, may be lower.", "r²SCAN can give a metal moments that are too large, or that the real one lacks, and can choose the wrong order.", "r²SCAN's large moments on V made several metals' volumes over 5% too large in our tests."], "caution": "Some of these results are doubtful; see the notes after them.", "structure": {"cell": {"a": 3.453, "b": 6.127, "c": 6.186}, "sites": [["V", "4a", 0, 0, 0], ["As", "4c", 0, 0.3328, 0.25]], "relaxed_in": "r²SCAN", "starting_structure": "a calculated one from the Materials Project"}, "values": {"formation_energy_with_its_atom_put_in_its_element_eV": 3.49, "the_same_with_no_atom_moved_eV": 3.58, "element_as": "black As (space group Cmce, not its usual form)", "change_of_net_moment_muB": 1.4}, "ground_state": {"method": "r²SCAN", "program": "dft", "energy_above_hull_meV_per_atom": 0, "magnetic_order": "antiferromagnetic"}, "notes_on_the_results": {"notes": ["Relaxing moves the nearest atoms: 6 V by 0.05 Å outwards on average.", "A learned potential (PET-OMat) finds the crystal itself ready to distort, which may be its own error, so DFT started from the undistorted crystal. Other minima weren't looked for, and one may be lower.", "The remaining notes are on the crystal's structure and ground state.", "The crystal's relaxation moved far from the starting structure.", "The crystal's relaxation began in space group Pnma with 8 atoms in the primitive cell, and ended within 0.03 Å of the higher symmetry of space group Cmcm."]}, "run_times": {"this_property": ["The learned potential PET-OMat, relaxations of a supercell with a vacancy (47 atoms, 1 defect position): 25 s on 16 vCPUs (Intel Xeon).", "r²SCAN relaxation in a fixed cell, 2 runs (24 k-points, spin-polarised): 1.7 min (48 atoms, 4 steps) and 2.5 min (47 atoms, 5 steps) on 16 vCPUs (AMD EPYC).", "r²SCAN single point, 3 runs (spin-polarised): from 73 s (8 atoms, 1,080 k-points) to 8.2 min (47 atoms, 180 k-points) on 16 vCPUs (AMD EPYC), summing to 11 min.", "r²SCAN single point (8 atoms, 144 k-points, spin-polarised): 26 s on 4 vCPUs (AMD EPYC).", "Together these used 4.1 vCPU-hours.", "Its runs, timed or not, include those on the perfect crystal, but not any shared ones behind its element's energy."]}}